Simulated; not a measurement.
{"formula": "ZnC4N4H2S6", "space_group": "Pbcn", "property": "spin–orbit splittings at the band edges", "method": {"name": "r²SCAN with spin–orbit coupling", "program": "dft", "known_error": "In our tests on 11 semiconductors with no atom heavier than tellurium, r²SCAN's split-off energies were typically 5% under the measured ones (in Carrier and Wei, arXiv:cond-mat/0403409), while its gaps are usually too narrow, and its spin splittings have had only one test against measurement (Sakano et al., arXiv:1205.3005)."}, "notes": ["The bands, and so the gap, were made self-consistent with spin–orbit coupling, with no atom moved.", "The crystal has an inversion, which with time reversal keeps every level twofold, so no band's spins are split.", "The remaining notes are on the crystal's structure and ground state.", "The gap in r²SCAN+rVV10 is typically 20 to 30% too narrow, by our tests."], "structure": {"cell": {"a": 12.688, "b": 11.572, "c": 7.499}, "sites": [["Zn", "4c", 0, 0.1522, 0.25], ["C", "8d", 0.0938, 0.3045, 0.5716], ["C", "8d", 0.2428, 0.1187, 0.2006], ["N", "8d", 0.168, 0.2293, 0.6189], ["N", "8d", 0.2413, 0.2316, 0.1919], ["H", "8d", 0.1566, 0.1417, 0.6176], ["S", "8d", 0.0287, 0.2757, 0.0073], ["S", "8d", 0.145, 0.0326, 0.287], ["S", "8d", 0.1408, 0.4416, 0.6158]], "relaxed_in": "r²SCAN+rVV10", "starting_structure": "a measured one from the Crystallography Open Database"}, "values": {"r²SCAN_gap_without_the_coupling_eV": 2.57, "r²SCAN_gap_with_the_coupling_eV": 2.57, "valence_top_at": "Γ", "conduction_bottom_at": "Γ", "valence_spin_splitting_meV": 0, "valence_spin_splitting_coefficient_α_eV_Å": 0, "conduction_spin_splitting_meV": 0, "conduction_spin_splitting_coefficient_α_eV_Å": 0}, "ground_state": {"method": "r²SCAN+rVV10", "program": "dft", "energy_above_hull_meV_per_atom": 253, "magnetic_order": "none"}, "notes_on_the_results": {"notes": ["Without the coupling, neither edge is a threefold level that lies clear of the other bands, so no split-off energy is given."]}, "run_times": {"this_property": ["r²SCAN single point, 2 runs (68 atoms): 11 s (12 k-points) and 17 s (54 k-points) on 16 vCPUs (AMD EPYC).", "r²SCAN single point with band energies, 2 runs (68 atoms, 12 k-points): 14 s (bands at 5 k-points) and 44 s (bands at 46 k-points) on 16 vCPUs (AMD EPYC).", "r²SCAN+SOC single point with band energies (68 atoms, 12 k-points, with a search for the band edges over many further k-points): 82 s on 16 vCPUs (Intel Xeon).", "Together these used 45 vCPU-minutes."]}}